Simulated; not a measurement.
{"material": "amorphous SiO₂/largely crystalline HfO₂ with an oxide layer of 75% Ga and 25% W", "family": "dipole layers between amorphous silica and largely crystalline hafnia", "design": {"dopant": "W", "codopant": "Ga", "share": 75}, "added_cations_1e14_per_cm2": {"Ga": 5.44, "W": 1.81}, "method": "Learned potentials made this structure. NEP89 quenched the two films, and PET-MAD relaxed them, and then, with every mass set to 25 u, melted the middle of the stack at 5000 K, held it at 3200 K for 4.5 ps, cooled it to 1400 K in 9 ps and then to 100 K, and relaxed it. r²SCAN at 500 eV (PAW, Γ point, dipole correction) then relaxed it for up to 12 steps, towards 0.12 eV/Å. Atoms tagged 0 stayed where the potentials put them, and those tagged 2 moved as one body. The undoped stacks' and crystalline oxides' values were calculated beforehand in the DFT code, with the same PAW files. A threshold shift is the vacuum step of a blank, which is the same stack with a layer of HfO₂, less this stack's.", "check_against_measurements": "This method missed its check: for six elements, differences between mean shifts were 0.32 V off, where 0.25 was allowed and predicting no change gives 0.44. That supports a large change's direction, and not its size. The other quantities are unchecked. No measured shift was compared for Ga. No measured shift was compared for W.", "limits": "There is no silicon channel, gate metal or fixed charge, and the layer was put at the interface by hand. The potentials have no explicit long-range electrostatics. PET-MAD's energies favour large dipoles more than r²SCAN's do, so it probably exaggerates differences between layers. The slab's free faces can set its gap. The melt's height is fixed by an assumed volume for each oxide, which the added thickness mostly repeats.", "note": "This is one small glass. Its step scatters from glass to glass by 0.6 to 1.2 V, depending on the layer, so only the mean of many is a prediction. A state's shares are as the DFT code divides it among the atoms, and another division would give other shares.", "zero_of_the_shifts": "The blank only adds HfO₂ to HfO₂, which should shift nothing, yet its vacuum step lies 0.26 ± 0.05 V from that of the stack with no layer, for an unknown cause. So the zero of these shifts is unsure by about that much, and those from the blank were mostly more negative than the measured ones.", "threshold_shift_of_all_cells_V": {"mean": 0.185, "standard_error": 0.071, "cells": 127, "mean_from_the_stack_with_no_layer": 0.453}, "r2SCAN": {"vacuum_step_hafnia_less_silica_eV": -1.354, "slab_gap_eV": 3.171, "highest_filled_state_shares": {"O": 0.95, "Si": 0.0, "Hf": 0.05, "Ga": 0.0, "W": 0.0}, "lowest_empty_state_shares": {"O": 0.39, "Si": 0.0, "Hf": 0.03, "Ga": 0.03, "W": 0.55}, "threshold_shift_V": -0.216, "largest_force_left_eV_per_angstrom": 0.092, "dopants": {"Ga": {"effective_coordination_number": 3.92, "oxygen_bond_angstrom": 1.849, "share_of_its_oxygens_on_Si": 0.17, "share_of_its_oxygens_on_Hf": 0.61}, "W": {"effective_coordination_number": 5.05, "oxygen_bond_angstrom": 1.889, "share_of_its_oxygens_on_Si": 0.17, "share_of_its_oxygens_on_Hf": 0.5}}, "Si_O_Si_bridges": 45, "oxygens_on_one_Si": 6, "O_O_bonds": 0}, "structure_from_the_learned_potentials": {"cell_angstrom": [10.5, 10.5, 29.0], "elements": "O Si Si O O Si Si O O Si O O O O O O Si Si O O O O O Si O O O O O Si O O Si Si Si O O O O O Si O Si O O Si O Si O O O O O O Si Si Si O Si O Si O O O O O Si Si Si O O O O O O O Hf O O Hf Hf O Hf O Hf O O Hf O O O Hf O O Hf O Hf O O Hf O O O O Hf O O O Hf Hf O O O Hf O Hf O Hf O O O Hf O Hf O Hf O O O Hf O O Hf O O Hf O Hf O O O Hf O O Ga W Ga O O O Ga O O O Ga O O O O O O W Ga Ga O O O", "tags": "01110110100100100000110011110000010110001101001101000110001101001101100012212112121121211212222111121122221221122221211121122112121112212211212211111111111111111111111", "positions_angstrom": [[3.617, 1.126, 7.437], [9.611, 1.107, 11.907], [6.849, 0.667, 11.402], [7.384, 0.716, 9.841], [2.63, 7.328, 5.611], [6.728, 4.724, 11.0], [3.618, 1.239, 11.487], [6.095, 4.151, 5.848], [2.473, 2.199, 15.794], [1.507, 3.139, 6.233], [9.418, 0.23, 6.064], [2.098, 8.24, 10.138], [2.141, 4.634, 5.994], [0.182, 6.115, 6.056], [6.164, 3.347, 10.292], [10.441, 2.784, 5.901], [6.279, 2.517, 6.038], [1.749, 6.162, 6.387], [7.219, 9.412, 6.916], [8.988, 1.961, 7.987], [2.964, 2.002, 12.83], [0.785, 7.79, 18.14], [2.459, 2.173, 5.337], [8.832, 9.543, 7.017], [5.85, 6.071, 10.681], [4.552, 8.255, 11.144], [0.661, 6.601, 13.942], [8.023, 1.51, 12.212], [9.32, 8.074, 6.621], [2.61, 7.685, 8.706], [4.846, 8.746, 6.378], [6.202, 2.205, 7.637], [6.778, 5.261, 6.838], [8.494, 8.835, 11.87], [9.443, 6.507, 6.992], [9.882, 1.443, 10.329], [5.272, 1.096, 11.568], [1.699, 2.822, 7.828], [9.465, 6.393, 8.624], [7.808, 2.2, 5.586], [9.849, 6.521, 12.976], [8.429, 7.873, 10.542], [3.26, 8.761, 6.154], [10.279, 6.325, 11.393], [5.09, 1.649, 5.321], [9.194, 1.832, 6.363], [3.08, 1.794, 10.038], [3.01, 8.702, 11.423], [9.324, 9.931, 8.516], [8.215, 5.126, 10.525], [3.969, 6.852, 9.02], [2.619, 8.9, 7.632], [6.53, 4.688, 8.338], [9.657, 9.967, 11.916], [7.532, 4.608, 13.965], [3.077, 2.262, 8.464], [6.088, 8.315, 7.284], [6.265, 6.781, 6.793], [9.129, 6.43, 10.215], [2.958, 10.288, 11.557], [3.602, 1.123, 5.806], [6.682, 4.35, 12.578], [8.343, 5.433, 6.494], [1.749, 6.509, 7.994], [6.468, 5.51, 14.841], [7.061, 9.618, 11.94], [5.746, 3.326, 8.715], [8.887, 0.878, 9.187], [5.186, 7.358, 9.961], [5.972, 8.356, 8.916], [3.092, 10.142, 5.304], [4.138, 3.494, 8.564], [3.447, 0.843, 18.16], [0.233, 7.824, 21.673], [0.282, 9.575, 23.628], [9.343, 9.563, 20.165], [1.647, 9.573, 22.153], [6.354, 1.078, 18.026], [3.511, 7.735, 18.139], [6.896, 2.566, 22.171], [10.047, 7.799, 19.724], [5.485, 0.821, 21.683], [7.782, 2.537, 18.497], [3.324, 4.776, 14.122], [9.488, 4.317, 23.263], [5.844, 7.043, 17.723], [8.34, 9.571, 23.693], [10.446, 4.198, 19.482], [8.703, 0.706, 18.341], [8.008, 4.316, 21.884], [6.561, 9.595, 19.716], [6.896, 6.067, 22.171], [3.083, 9.571, 23.687], [8.342, 6.07, 23.693], [1.647, 2.572, 22.15], [9.005, 6.266, 16.525], [5.098, 7.681, 19.608], [0.668, 3.697, 14.692], [6.701, 4.283, 18.087], [6.899, 9.568, 22.166], [1.379, 9.636, 20.047], [9.259, 2.593, 19.919], [5.526, 2.566, 23.643], [5.481, 4.316, 21.685], [1.646, 6.073, 22.152], [2.762, 7.823, 21.869], [4.179, 7.386, 15.005], [8.011, 7.818, 21.879], [9.486, 7.819, 23.263], [5.223, 4.379, 19.55], [6.571, 6.132, 20.014], [5.482, 7.812, 21.684], [8.341, 2.566, 23.696], [9.488, 0.82, 23.262], [5.527, 6.065, 23.644], [2.178, 8.394, 14.738], [0.231, 4.322, 21.671], [2.479, 9.58, 18.323], [0.769, 0.248, 17.8], [4.068, 9.52, 19.744], [0.283, 2.572, 23.628], [2.659, 2.719, 18.121], [4.057, 2.68, 19.673], [4.229, 4.32, 23.265], [5.526, 9.569, 23.634], [2.446, 5.987, 18.373], [1.248, 5.975, 20.012], [2.765, 0.821, 21.867], [9.314, 3.47, 17.484], [4.23, 7.819, 23.265], [3.96, 6.01, 19.889], [8.25, 8.152, 18.369], [10.339, 0.684, 19.636], [2.76, 4.325, 21.869], [0.282, 6.07, 23.629], [5.04, 0.831, 19.57], [0.236, 0.826, 21.671], [4.231, 0.819, 23.263], [6.535, 2.621, 20.099], [1.351, 2.474, 19.772], [8.013, 0.819, 21.876], [7.658, 6.105, 17.976], [3.084, 2.572, 23.68], [3.084, 6.074, 23.684], [1.68, 5.203, 14.732], [7.434, 9.789, 17.868], [10.244, 10.391, 16.272], [5.992, 9.41, 16.866], [0.336, 8.768, 15.573], [8.907, 7.853, 13.097], [0.024, 7.185, 16.487], [9.208, 5.878, 19.368], [0.24, 1.77, 12.824], [1.834, 0.004, 14.286], [4.665, 8.14, 16.592], [3.777, 4.434, 17.916], [10.39, 1.452, 15.367], [1.262, 4.322, 17.959], [8.017, 3.358, 14.857], [8.908, 5.334, 13.509], [2.527, 8.13, 12.825], [1.65, 1.767, 14.241], [9.639, 3.176, 15.664], [4.742, 5.722, 14.523], [1.781, 6.427, 16.19], [3.092, 9.284, 16.292], [8.478, 9.847, 16.359]]}, "structure_after_r2SCAN": {"cell_angstrom": [10.5, 10.5, 29.0], "elements": "O Si Si O O Si Si O O Si O O O O O O Si Si O O O O O Si O O O O O Si O O Si Si Si O O O O O Si O Si O O Si O Si O O O O O O Si Si Si O Si O Si O O O O O Si Si Si O O O O O O O Hf O O Hf Hf O Hf O Hf O O Hf O O O Hf O O Hf O Hf O O Hf O O O O Hf O O O Hf Hf O O O Hf O Hf O Hf O O O Hf O Hf O Hf O O O Hf O O Hf O O Hf O Hf O O O Hf O O Ga W Ga O O O Ga O O O Ga O O O O O O W Ga Ga O O O", "tags": "01110110100100100000110011110000010110001101001101000110001101001101100012212112121121211212222111121122221221122221211121122112121112212211212211111111111111111111111", "positions_angstrom": [[3.617, 1.126, 7.437], [9.588, 1.017, 11.877], [6.839, 0.594, 11.388], [7.366, 0.682, 9.827], [2.63, 7.328, 5.611], [6.693, 4.712, 10.983], [3.625, 1.183, 11.453], [6.095, 4.151, 5.848], [2.469, 1.999, 15.69], [1.507, 3.139, 6.233], [9.418, 0.23, 6.064], [2.063, 8.253, 10.1], [2.141, 4.634, 5.994], [0.182, 6.115, 6.056], [6.145, 3.329, 10.29], [10.441, 2.784, 5.901], [6.279, 2.517, 6.038], [1.749, 6.162, 6.387], [7.219, 9.412, 6.916], [8.988, 1.961, 7.987], [2.968, 1.93, 12.794], [0.717, 7.503, 17.883], [2.459, 2.173, 5.337], [8.832, 9.543, 7.017], [5.832, 6.066, 10.677], [4.547, 8.267, 11.115], [0.65, 6.409, 13.832], [8.012, 1.431, 12.202], [9.32, 8.074, 6.621], [2.61, 7.685, 8.706], [4.846, 8.746, 6.378], [6.202, 2.205, 7.637], [6.778, 5.261, 6.838], [8.47, 8.752, 11.862], [9.443, 6.507, 6.992], [9.861, 1.396, 10.32], [5.27, 1.035, 11.544], [1.699, 2.822, 7.828], [9.465, 6.393, 8.624], [7.808, 2.2, 5.586], [9.824, 6.399, 12.892], [8.388, 7.813, 10.526], [3.26, 8.761, 6.154], [10.277, 6.257, 11.323], [5.09, 1.649, 5.321], [9.194, 1.832, 6.363], [3.087, 1.76, 10.022], [2.996, 8.671, 11.369], [9.324, 9.931, 8.516], [8.185, 5.084, 10.51], [3.969, 6.852, 9.02], [2.619, 8.9, 7.632], [6.53, 4.688, 8.338], [9.635, 9.88, 11.903], [7.54, 4.483, 13.916], [3.077, 2.262, 8.464], [6.088, 8.315, 7.284], [6.265, 6.781, 6.793], [9.104, 6.383, 10.189], [2.945, 10.248, 11.549], [3.602, 1.123, 5.806], [6.594, 4.352, 12.567], [8.343, 5.433, 6.494], [1.749, 6.509, 7.994], [6.497, 5.323, 14.879], [7.045, 9.548, 11.93], [5.746, 3.326, 8.715], [8.865, 0.865, 9.172], [5.186, 7.358, 9.953], [5.972, 8.356, 8.916], [3.092, 10.142, 5.304], [4.138, 3.494, 8.564], [3.408, 0.561, 17.927], [0.134, 7.509, 21.384], [0.182, 9.26, 23.339], [9.248, 9.267, 19.807], [1.548, 9.259, 21.864], [6.321, 0.761, 17.754], [3.463, 7.453, 17.886], [6.797, 2.252, 21.882], [9.957, 7.483, 19.434], [5.386, 0.507, 21.394], [7.714, 2.242, 18.24], [3.37, 4.561, 13.923], [9.389, 4.003, 22.974], [5.77, 6.711, 17.436], [8.241, 9.256, 23.404], [10.36, 3.899, 19.184], [8.696, 0.453, 17.97], [7.908, 4.002, 21.596], [6.508, 9.286, 19.434], [6.797, 5.753, 21.882], [2.984, 9.257, 23.398], [8.243, 5.756, 23.404], [1.548, 2.258, 21.861], [9.025, 5.95, 16.232], [5.051, 7.384, 19.326], [0.692, 3.518, 14.558], [6.633, 3.967, 17.811], [6.8, 9.254, 21.878], [1.298, 9.334, 19.78], [9.176, 2.28, 19.665], [5.427, 2.252, 23.354], [5.382, 4.002, 21.396], [1.547, 5.759, 21.864], [2.663, 7.509, 21.58], [4.19, 7.16, 14.734], [7.912, 7.504, 21.59], [9.387, 7.505, 22.974], [5.152, 4.097, 19.259], [6.497, 5.825, 19.723], [5.383, 7.498, 21.395], [8.242, 2.252, 23.407], [9.389, 0.505, 22.973], [5.428, 5.75, 23.355], [2.171, 8.193, 14.584], [0.132, 4.007, 21.382], [2.446, 9.3, 18.094], [0.757, -0.021, 17.551], [4.012, 9.223, 19.502], [0.184, 2.258, 23.34], [2.608, 2.442, 17.874], [3.998, 2.399, 19.414], [4.13, 4.006, 22.976], [5.426, 9.254, 23.345], [2.394, 5.704, 18.122], [1.151, 5.68, 19.736], [2.666, 0.506, 21.578], [9.264, 3.28, 17.312], [4.13, 7.505, 22.976], [3.89, 5.724, 19.628], [8.162, 7.811, 18.066], [10.27, 0.394, 19.353], [2.661, 4.011, 21.58], [0.183, 5.756, 23.34], [4.989, 0.541, 19.288], [0.136, 0.512, 21.382], [4.132, 0.505, 22.974], [6.457, 2.298, 19.813], [1.264, 2.178, 19.5], [7.914, 0.504, 21.587], [7.603, 5.776, 17.627], [2.985, 2.257, 23.391], [2.985, 5.759, 23.395], [1.734, 4.997, 14.537], [7.42, 9.49, 17.59], [10.181, 10.162, 16.058], [5.993, 9.102, 16.596], [0.33, 8.552, 15.378], [8.888, 7.731, 13.059], [0.009, 6.923, 16.211], [9.113, 5.574, 19.071], [0.253, 1.666, 12.748], [1.816, -0.164, 14.148], [4.647, 7.856, 16.352], [3.732, 4.162, 17.643], [10.36, 1.271, 15.244], [1.219, 4.043, 17.689], [8.033, 3.181, 14.709], [8.887, 5.196, 13.383], [2.461, 7.977, 12.682], [1.64, 1.591, 14.13], [9.658, 3.012, 15.51], [4.789, 5.486, 14.371], [1.822, 6.21, 15.987], [3.135, 9.062, 16.083], [8.449, 9.514, 16.07]]}, "run_times": ["melt and quench of 2 cells with the learned potential PET-MAD, 64 runs (167 atoms): 2,090 to 6,713 s each on 4 vCPUs (AMD EPYC, Intel Xeon).", "r²SCAN relaxation, 127 runs (167 atoms): 114 to 1,337 s each on 16 vCPUs (AMD EPYC, Intel Xeon).", "HSE06 single point, 4 runs (167 atoms): 432 to 1,443 s each on 16 vCPUs (AMD EPYC, Intel Xeon)."]}